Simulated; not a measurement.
{"step": "RhCl(CO)2* + Al* → Rh(CO)2* + AlCl*", "face": "Rh(111)", "about": "Part of a network of reactions for the thermal atomic layer deposition of Rh on itself. The slab was cut from the crystal at rev-vdW-DF2's lattice (a = 3.811 Å), and is 6.6 Å thick, with its lowest 50% of atoms held. In rev-vdW-DF2's tests of this slab with Cl, CO and an adatom, a finer k-mesh than the energies' moved an energy of adsorption by up to 0.01 eV (0.6%), a wider cell (where the site was the same) by 0.04 eV (2.1%), and more held layers by 0.06 eV (3.0%), where the percentages are of those energies' mean size. The clean slab has no moment in rev-vdW-DF2, but r²SCAN+rVV10 has a magnetic state that is 3 meV an atom lower, which isn't used.", "method": "Plane-wave PAW DFT in our DFT code. rev-vdW-DF2 made the structures and vibrations, from starts that learned potentials proposed, and r²SCAN+rVV10, optB88-vdW and RPBE are single points on those structures. optB88-vdW is close kin to rev-vdW-DF2, so their agreement shows little, and RPBE has no dispersion, so it binds large fragments too weakly. A star marks what is adsorbed. Each fragment is alone in its cell on a clean face, where a film that grows is crowded and rough. Energies are electronic, with no zero-point energy unless they say so. The slab is Rh64, with its lowest 32 atoms held, in a cell of 1.01 nm² by 25 Å, with a dipole correction. Its k-mesh is 2×2 shifted for structures and 3×3 shifted for energies, which are extrapolated from a Gaussian smearing of 0.2 eV. Each energy had a search for lower electronic states. rev-vdW-DF2's also tested for a magnet, and the other methods have spin only where it found one. Wavenumbers are with the slab held still, so by the reduced mass the stretch of a bond to one of its atoms is too low, by up to about half where that atom is much the lighter. Reactants and products are each at their lowest found, and apart, from runs that aren't among those timed here. For a metal complex that any cycle doses, a whole silane, H2, O2, O3 and N2O, that is only among the forms in which it lands from the gas. Atoms count as bonded within 1.22 times the sum of their covalent radii plus 0.1 Å, and hollows of different stacking aren't told apart.", "search": "The learned potential PET-MAD began 18 scans and 40 guesses with the bonds half made, and refined the lowest, which it also tried at 24 other places. Another learned potential climbed from 32 copies of the lowest tops. DFT tried 4 of the lowest paths, and a lower one may exist. Moves between sites and conformers are taken to be faster than the step. One calculator jumped between all these structures, which is the likely cause of any warning on its trajectory's energy.", "known_errors": ["Against 15 barriers of small molecules on Ru, Rh, Ir and NiAl, derived from measurements (three are those of functionals that match molecular beams, one of them RPBE), the mean absolute error was 0.41 eV (46% of the mean size) in rev-vdW-DF2, 0.50 (55%) in r²SCAN+rVV10, 0.35 (39%) in optB88-vdW and 0.16 (18%) in RPBE. On average rev-vdW-DF2 put the 7 from the gas 0.56 eV (77%) too low, the 5 splittings on the surface 0.29 eV (31%) too low and the 3 recombinations 0.28 eV (22%) too high. In rev-vdW-DF2, 29 differences between them of over 0.2 eV (0.87 on average) were 58% off, and 86% had the right sign. So rev-vdW-DF2 missed our pass mark (0.2 eV and 25%, with differences under 50% off and 85% right in sign). RPBE met it. Trends between faces are barely tested. No measured case had a halogen, a precursor or a large ligand, or was on Mo or a silicide.", "In all 26 whole reactions that were checked against tabulated enthalpies (of metal halides, carbonyls and RuO₄), all four methods put the way from the gaseous precursor to the film too far uphill, by a mean 1.6 to 1.9 eV a molecule (47% to 57% of the mean size). Their spread doesn't show this error, and how it's shared among the steps is unknown.", "A random 162 steps were searched again on PET-MAD alone, about three times as hard and from another seed. In rev-vdW-DF2 its top was over 0.1 eV lower (about 14% of a typical barrier) in 24, and that much higher in 11. Only 10 of the lower ones were converged saddles that lead to the products, and those were at most 0.5 eV lower.", "As a test of the program alone, VASP made r²SCAN+rVV10 single points on the same structures for 1099 steps of smaller fragments without spin. Its barriers differed from our DFT code's by a mean 0.004 eV (0.6% of their mean size), and by at most 0.03."], "outcome": "The top is a saddle that was converged on DFT's forces, with a negative curvature along its mode. DFT relaxations from its two sides gave the structures before and after it. Those could stop at 0.05 eV/Å, so either may be a shelf and no true minimum. It's the highest point of a path of several stages, not all of which DFT followed.", "top_above_the_reactants_eV": {"rev-vdW-DF2": 0.23, "r²SCAN+rVV10": 0.35, "optB88-vdW": 0.19, "RPBE": 0.16, "range": "0.19 eV, 82% of their mean size (0.16 eV without RPBE)"}, "reaction_energy_eV": {"rev-vdW-DF2": -0.75, "r²SCAN+rVV10": -0.79, "optB88-vdW": -0.75, "RPBE": -1.11, "range": "0.36 eV, 42% of their mean size (0.04 eV without RPBE)", "signs": "agree"}, "rates": {"about": "By transition-state theory, at kT/h over the highest in free energy of the top and the two sides, with no tunnelling, diffusion or count of equivalent paths. Where two fragments meet, a constant is per site, and is to be multiplied by both coverages. The adsorbate's atoms vibrate harmonically on a rigid slab, with imaginary modes and those under 50 cm⁻¹ raised to that, which understates the entropy of what is loosely bound.", "°C": [200, 300, 400], "forward": {"rev-vdW-DF2_zero_point_change_to_the_top_eV": -0.01, "rev-vdW-DF2_prefactor_over_the_top_at_300_°C_per_s": "4.9e+12", "log10_rate_constant_per_s": {"rev-vdW-DF2": [10.4, 10.8, 11.1], "r²SCAN+rVV10": [9.1, 9.7, 10.2], "optB88-vdW": [10.8, 11.1, 11.4], "RPBE": [11.1, 11.4, 11.6], "range": [2.0, 1.7, 1.4], "range_without_RPBE": [1.7, 1.4, 1.2]}}, "backward": {"rev-vdW-DF2_zero_point_change_to_the_top_eV": 0.0, "rev-vdW-DF2_prefactor_over_the_top_at_300_°C_per_s": "4.1e+12", "log10_rate_constant_per_s": {"rev-vdW-DF2": [2.2, 4.0, 5.3], "r²SCAN+rVV10": [0.5, 2.7, 4.2], "optB88-vdW": [2.6, 4.4, 5.6], "RPBE": [-0.9, 1.5, 3.2], "range": [3.5, 2.9, 2.4], "range_without_RPBE": [2.1, 1.7, 1.4]}}}, "in_rev-vdW-DF2": {"apart": {"RhCl(CO)2*": "Rh to 3 Rh; C to 1 Rh (×2); Cl to 2 Rh", "Al*": "Al to 3 Rh", "AlCl*": "Al to 3 Rh", "Rh(CO)2*": "Rh to 3 Rh; C to 1 Rh; C to 3 Rh"}, "along_the_path": {"before": {"eV_against_the_top_on_the_structures_mesh": -0.09, "parting_Rh1–Cl6_Å": 2.45, "forming_Cl6–Al7_Å": 3.73, "bonded": "Rh to 3 Rh; C to 1 Rh (×2); Cl to 1 Rh; Al to 3 Rh"}, "top": {"eV_against_the_top_on_the_structures_mesh": 0.0, "parting_Rh1–Cl6_Å": 2.39, "forming_Cl6–Al7_Å": 3.13, "bonded": "Rh to 3 Rh; C to 1 Rh (×2); Al to 3 Rh"}, "after": {"eV_against_the_top_on_the_structures_mesh": -1.06, "parting_Rh1–Cl6_Å": 2.52, "forming_Cl6–Al7_Å": 2.19, "bonded": "Rh to 3 Rh; C to 1 Rh (×2); Al to 3 Rh"}}, "at_the_top": {"bonds_to_the_slab_Å": {"Rh1–Rh(s)": [2.52, 2.71, 2.71], "C2–Rh(s)": [1.97], "C4–Rh(s)": [1.95], "Al7–Rh(s)": [2.43, 2.45, 2.47]}, "own_bonds_Å": {"Rh1–C2": 2.01, "C2–O3": 1.18, "Rh1–C4": 2.02, "C4–O5": 1.18, "Rh1–Cl6": 2.39}, "bader_charge_e": 0.61, "bader_charges_e": {"Rh1": 0.37, "C2": 0.82, "O3": -1.08, "C4": 0.86, "O5": -1.08, "Cl6": -0.51, "Al7": 1.23}, "work_function_eV": {"clean": 5.43, "with_it": 5.5}, "d_band_centre_of_the_bonded_atoms_when_clean_eV": -1.77, "largest_move_of_a_slab_atom_Å": 0.21, "wavenumbers_cm-1": "84i 47 58 75 85 101 118 151 165 206 213 255 282 376 396 401 406 443 473 1798 1817", "structure_Å": "Rh1 0.00 0.00 2.15; C2 1.88 0.72 2.17; O3 2.59 0.99 3.07; C4 0.57 -1.93 2.05; O5 0.84 -2.62 2.97; Cl6 -2.26 -0.53 2.71; Al7 -3.62 2.18 1.90; Rh(s) 1.75 0.69 0.20; Rh(s) 0.39 -1.75 0.12; Rh(s) -0.99 0.69 -0.05; Rh(s) -3.68 0.63 0.00; Rh(s) -5.05 3.00 0.06; Rh(s) -2.28 3.01 0.04"}}, "notes_on_the_results": {"doubts": ["Rh(CO)2* has a ligand that touches its Rh only by another atom than the usual C, which is 2.59 Å away."]}, "run_times": ["a search for a fragment's poses with the learned potential PET-MAD (70 atoms): 605 s on 16 vCPUs (AMD EPYC).", "a search for a step's saddles with the learned potential PET-MAD (71 atoms): 1,208 s on 16 vCPUs (AMD EPYC).", "rev-vdW-DF2 search for a saddle and its ends in our DFT code, with the learned potential PET-MAD choosing the steps, 2 runs (71 atoms): 560 to 748 s each on 16 vCPUs (AMD EPYC, Intel Xeon).", "rev-vdW-DF2 relaxation of a slab in our DFT code (64 atoms): 27 s on 16 vCPUs (AMD EPYC).", "rev-vdW-DF2 single point on a slab in our DFT code, with a search for lower electronic states, 3 runs (64 to 71 atoms): 18 to 286 s each on 16 vCPUs (AMD EPYC).", "r²SCAN+rVV10 single point on a slab in our DFT code, with a search for lower electronic states, 2 runs (64 to 71 atoms): 101 to 120 s each on 16 vCPUs (AMD EPYC).", "optB88-vdW single point on a slab in our DFT code, with a search for lower electronic states, 2 runs (64 to 71 atoms): 40 to 47 s each on 16 vCPUs (AMD EPYC).", "RPBE single point on a slab in our DFT code, with a search for lower electronic states, 2 runs (64 to 71 atoms): 29 to 61 s each on 16 vCPUs (AMD EPYC).", "searches for saddles and their ends with a learned potential, and not DFT (71 atoms): 39 s on one shared H100.", "rev-vdW-DF2 force constants of an adsorbate by finite differences in our DFT code, 2 runs (71 atoms): 227 to 352 s each on 16 vCPUs (AMD EPYC)."]}